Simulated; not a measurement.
{"formula": "FeGeOTe", "space_group": "Pbcm", "property": "refractive index and optical absorption", "method": {"name": "r²SCAN+rVV10 by independent particles, moved to HSE06's gap, without excitons, local fields, phonons or spin–orbit coupling", "program": "dft", "known_error": "We have no test on magnets, and in our tests on 54 other crystals with direct gaps over 1.2 eV, it missed the refractive index measured below the gap by 3% on average."}, "notes": ["HSE06 can hold up moments and open a false gap in a compound that is really a metal, as many with one d electron or a mixed valence are.", "The onsets share the error of HSE06's gap. In our tests on 44 magnetic insulators of 3d metals, HSE06 missed the measured gap, mostly an edge of absorption, by 0.7 eV on average, and was usually too wide.", "Coordinates of k are in the reciprocal axes of the conventional cell.", "The remaining notes are on the crystal's structure and ground state.", "The crystal's relaxation began in space group Pca2_1 with 16 atoms in the primitive cell, and ended within 0.03 Å of the higher symmetry of space group Pbcm.", "Without a U, the gap in r²SCAN+rVV10 of a compound with moments on an open d shell can be several times too narrow.", "r²SCAN+rVV10 can choose the wrong magnetic order, or give one to a crystal that really has none."], "caution": "Some of these results are doubtful; see the notes after them.", "values": {"refractive_index_at_long_wavelengths": 4.76, "electronic_permittivity": 24.0, "refractive_index_at_589_nm": 5.43, "refractive_index_at_589_nm_by_polarisation": {"along a": 3.41, "along b": 6.22, "along c": 6.67}, "birefringence_at_long_wavelengths": 2.644, "birefringence_at_589_nm": 3.263, "abbe_number": null, "onset_of_direct_absorption_at_1_per_μm_eV": 0.9, "onset_above_band_gap_eV": 0.07, "onset_of_direct_absorption_at_10_per_μm_eV": 1.27, "direct_absorption_at_589_nm_per_μm": 63, "efficiency_of_an_ideal_solar_cell_0.5_μm_thick_by_direct_absorption_percent": 26.0}, "structure": {"cell": {"a": 8.702, "b": 5.865, "c": 5.762}, "sites": [["Fe", "4c", 0.0437, 0.25, 0], ["Ge", "4d", 0.2893, 0.5616, 0.25], ["O", "4d", 0.0604, 0.5595, 0.25], ["Te", "4d", 0.3092, 0.0365, 0.25]], "relaxed_in": "r²SCAN+rVV10", "starting_structure": "a calculated one from the Open Quantum Materials Database"}, "ground_state": {"method": "r²SCAN+rVV10", "program": "dft", "energy_above_hull_meV_per_atom": 275, "magnetic_order": "antiferromagnetic"}, "notes_on_the_results": {"notes": ["Every transition is moved up by 0.57 eV, which makes the least direct gap 0.89 eV, as in HSE06. The band gap in HSE06 is 0.84 eV, and without phonons nothing is absorbed between the two.", "The transition across r²SCAN+rVV10's least direct gap, at a point near k = (0.33, 0.1, 0.38), is weak: its Kane energy 2|p|²/m is 0.02 eV, as a mean over polarisations (0.01 along a, 0.01 along b and 0.06 along c). The first transition at that point whose mean Kane energy is 1 eV or more lies 0.76 eV higher.", "The polarisations' onsets lie close together: their spread, from where one reaches 1 per μm to where all do, is 0.08 eV.", "Up to 8 eV, the mean ε₂, smoothed by 0.1 eV, has a peak of 40 at 2.2 eV.", "Light of 589 nm lies above the direct gap, so the index there is the real part of a complex one, which we haven't tested and which can change fast with the wavelength. The mean index doesn't rise from 656 nm to 486, where it is 5.58 and 3.65, so it has no Abbe number.", "The mean indices, the absorption, its onsets and the efficiency are from n and k averaged over the three principal polarisations, whose permittivities are the eigenvalues of the complex tensor. The electronic permittivity is the mean of those eigenvalues in the static limit, and so needn't be the mean index squared. At 589 nm the three polarisations have indices of 3.41, 6.22 and 6.67, and coefficients 4πk/λ of 16, 71 and 102 per μm. Where the polarisations differ much, a real film or powder can be far from their mean, depending on its grains' size and orientation.", "Sunlight (AM1.5G) offers 52.7 mA/cm² above the band gap of 0.84 eV, of which a film 500 nm thick on a mirror, with no reflection at its front, absorbs 51.4 by direct transitions. With only the radiative loss of a perfect absorber with that gap, a film's efficiency would be 26.0%. That is as uncertain as the absorption near the edge.", "The shift exceeds the gap that it corrects, so the strength of the absorption near the edge is uncertain. Where that absorption is strong, the index is uncertain too, even at long wavelengths. In a magnet one shift for all transitions is crude, and those within an ion's own shell, which colour many such crystals, are missing. Local fields would lower the index and the absorption most for light polarised perpendicular to its layers. In our tests on four layered semiconductors, that index less the one within the layers was 0.2 to 0.6 too high, so a large birefringence may be half the real one, and a small one many times too small or of the wrong sign. If p, d or f levels of Te form a band edge, spin–orbit coupling mixes them, which can brighten a weak or forbidden transition, though not one that parity forbids.", "The remaining notes are on the crystal's structure and ground state.", "Started from a learned potential's guess instead, DFT relaxes the crystal into another form, with space group Pca2_1 and 19.49 Å³ per atom, which is 55 meV per atom lower, and which the energy above the hull doesn't count.", "Another structure of this formula, one from OQMD in space group Pnma, lies 41 meV per atom below the crystal."]}, "run_times": {"this_property": ["HSE06 single point with band energies, 6 runs (16 atoms, 24 k-points, spin-polarised): from 1.9 min to 2.8 min (both of those: bands at 10 k-points) on 16 vCPUs (Intel Xeon), summing to 13 min.", "PBEsol+U single point, 2 runs (16 atoms, 8 k-points, spin-polarised): 17 to 23 s each on 4 vCPUs (Intel Xeon).", "PBEsol+U search for the lowest filling of the orbitals (16 atoms, 8 k-points, spin-polarised, light settings): 65 s on 4 vCPUs (Intel Xeon).", "r²SCAN+rVV10 single point with independent-particle optics (16 atoms, 150 k-points, 75-point k-mesh for the optics, 183 bands, k·p interpolation between the k-points, spin-polarised): 2.7 min on 16 vCPUs (Intel Xeon).", "r²SCAN+rVV10 single point with independent-particle optics (16 atoms, 150 k-points, 1 k-point for the optics, 40 empty bands, spin-polarised): 3.8 min on 16 vCPUs (Intel Xeon).", "Together these used 5.3 vCPU-hours."]}}